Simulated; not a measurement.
{"formula": "Sc3Pt2Sn3", "space_group": "P-62m", "property": "electric field gradients and quadrupole couplings", "method": {"name": "r²SCAN", "program": "dft", "known_error": "These runs use's own PAW data, which differ from the ground state's."}, "notes": ["The gradients are for atoms at rest. Vzz is the tensor's principal value of largest size. A coupling is the size of eQVzz/h, for the isotope's tabulated quadrupole moment Q (Stone, IAEA, INDC(NDS)-0833, 2021).", "Spin–orbit coupling is left out, which can move the gradients at and beside Pt and Sn. In our tests it moved some heavy elements' by next to nothing, and Bi's in Bi₂Se₃ by over half.", "We haven't compared a gradient at Pt with measurement, so the known error doesn't cover it."], "caution": "Some of these results are doubtful; see the notes after them.", "structure": {"cell": {"a": 7.47, "c": 3.374}, "sites": [["Sc", "3f", 0.4018, 0, 0], ["Pt", "2d", "1/3", "2/3", 0.5], ["Sn", "3g", 0.751, 0, 0.5]], "relaxed_in": "r²SCAN", "starting_structure": "a calculated one from the Alexandria database"}, "values": {"sites": {"Sc": {"Vzz_1e21_V_per_m2": 3.46, "asymmetry": 0.6, "isotope": "45Sc", "quadrupole_coupling_size_MHz": 18.4, "highest_NQR_line_MHz": 3.8}, "Pt": {"Vzz_1e21_V_per_m2": 13.5, "asymmetry": 0.0, "Vzz_axis": "along c"}, "Sn": {"Vzz_1e21_V_per_m2": -9.94, "asymmetry": 0.07}}}, "ground_state": {"method": "r²SCAN", "program": "dft", "energy_above_hull_meV_per_atom": 49, "magnetic_order": "none"}, "notes_on_the_results": {"notes": ["By Löwdin's projections in the DFT code, Pt's d orbitals hold 9.04 electrons, and dxy + dx²−y² − (dxz + dyz)/2 − dz² is −0.05, with z along the axis of Vzz. These counts move charge from anions to cations, so they compare only between sites with like neighbours, and to about 0.03 electron. A positive imbalance makes Vzz more positive, but uneven p orbitals, which aren't counted, often outweigh it.", "The gradient at Pt is what is left of large parts that cancel.", "At Sc and Sn, a coarser mesh of k-points may change the gradient by up to a quarter, or by 0.04 × 10²¹ V/m² where it is small."]}, "run_times": {"this_property": ["r²SCAN single point with electric field gradients (8 atoms, 2,904 k-points): 73 s on 4 vCPUs (Intel Xeon).", "r²SCAN single point with electric field gradients on a coarser k-mesh as a check (8 atoms, 1,539 k-points): 96 s on 4 vCPUs (Intel Xeon).", "r²SCAN single point (8 atoms, 735 k-points): 26 s on 4 vCPUs (AMD EPYC).", "Together these used 13 vCPU-minutes."]}}